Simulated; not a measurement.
{"formula": "Y5O4F7", "space_group": "C2", "property": "band gap", "method": {"name": "HSE06, without phonons or spin–orbit coupling, but for the values that name the coupling", "program": "dft"}, "notes": ["Coordinates of k are in the reciprocal axes of the conventional cell."], "values": {"band_gap_eV": 7.0, "gap_type": "indirect", "valence_top_at": "zone-boundary point k = (0, 0, 0.5)", "conduction_bottom_at": "Γ", "least_direct_gap_eV": 7.06, "least_direct_gap_at": "Γ", "band_gap_with_spin_orbit_eV": 7.0}, "structure": {"cell": {"a": 27.646, "b": 5.539, "c": 5.418, "beta": 90.3}, "sites": [["Y", "4c", 0.0492, 0, 0.2106], ["Y", "4c", 0.0498, 0.4962, 0.7953], ["Y", "4c", 0.1472, 0.0238, 0.7883], ["Y", "4c", 0.1486, 0.5507, 0.2118], ["Y", "4c", 0.2493, 0.474, 0.7757], ["O", "2a", 0, 0.2369, 0], ["O", "2a", 0, 0.7362, 0], ["O", "4c", 0.1001, 0.7766, 0.9805], ["O", "4c", 0.1029, 0.2768, 0.0303], ["O", "4c", 0.2023, 0.7534, 0.9601], ["F", "2b", 0, 0.3422, 0.5], ["F", "2b", 0, 0.8375, 0.5], ["F", "4c", 0.0861, 0.1623, 0.5514], ["F", "4c", 0.0897, 0.6716, 0.4674], ["F", "4c", 0.1731, 0.9104, 0.4069], ["F", "4c", 0.1737, 0.3899, 0.5928], ["F", "4c", 0.2001, 0.253, 0.0469], ["F", "4c", 0.2504, 0.0989, 0.615]], "relaxed_in": "r²SCAN", "starting_structure": "a calculated one from the Materials Project"}, "ground_state": {"method": "r²SCAN", "program": "dft", "energy_above_hull_meV_per_atom": 14, "band_gap_eV": 5.97, "magnetic_order": "none"}, "notes_on_the_results": {"notes": ["Spin–orbit coupling doesn't change the gap in r²SCAN on this structure, and so is taken not to change HSE06's."], "on_the_method": {"known_error": "In our tests on 19 crystals other than halides to which it gave over 6 eV, HSE06 missed the measured gap, mostly an edge of absorption, by 0.65 eV on average, and was usually too narrow."}}, "run_times": {"this_property": ["HSE06 single point with band energies (32 atoms, 20 k-points, bands at 6 k-points): 78 s on 16 vCPUs (Intel Xeon).", "r²SCAN+SOC single point with band energies (32 atoms, 25 k-points, with a search for the band edges over many further k-points): 72 s on 16 vCPUs (AMD EPYC).", "Together these used 40 vCPU-minutes.", "Of these, the runs added for a study of the band edges with spin–orbit coupling (methods run: r²SCAN+SOC) used 19 vCPU-minutes.", "A calculation may also rest on runs that weren't added for it."]}}